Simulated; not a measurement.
{"formula": "InGa3N4", "space_group": "Cm", "property": "Bader charges", "method": {"name": "r²SCAN, with Bader's analysis of the density", "program": "our DFT code", "known_error": "In our tests on over 100 crystals, our DFT code's and VASP's mean charges of an element differed by 0.01 e in the median, and by about 0.3 e at most, in perchlorates, where our DFT code's match a calculation with all the electrons."}, "notes": ["A Bader charge is not an oxidation state: in a salt it's usually smaller, and in an alloy it also counts how the atoms share the space.", "Our own script averages the atoms' charges, and gives any maximum of the density on a bond between two like atoms of a non-metal or metalloid to those atoms.", "The remaining notes are on the crystal's structure and ground state.", "The gap in r²SCAN is typically 20 to 30% too narrow, by our tests."], "values": {"mean_charges_e": {"In": 1.56, "Ga": 1.64, "N": -1.62}, "mean_basin_volumes_Å3": {"In": 14.1, "Ga": 9.6, "N": 14.0}}, "structure": {"cell": {"a": 12.063, "b": 3.266, "c": 5.681, "beta": 117.8}, "sites": [["In", "2a", 0, 0, 0], ["Ga", "2a", 0.2459, 0, 0.5812], ["Ga", "2a", 0.4981, 0, 0.5038], ["Ga", "2a", 0.7542, 0, 0.0913], ["N", "2a", 0.1994, 0, 0.1997], ["N", "2a", 0.4265, 0, 0.7427], ["N", "2a", 0.6864, 0, 0.6925], ["N", "2a", 0.9374, 0, 0.2919]], "relaxed_in": "r²SCAN", "starting_structure": "an ordered model of a disordered alloy, made by putting other elements into a structure from the Materials Project or the Crystallography Open Database and relaxing it with the learned potential PET-OMat"}, "ground_state": {"method": "r²SCAN", "program": "our DFT code", "energy_above_hull_meV_per_atom": 55, "magnetic_order": "none"}, "run_times": {"this_property": ["Our DFT code, r²SCAN single point with Bader charges (8 atoms, 384 k-points): 22 s on 4 vCPUs (AMD EPYC)."]}}